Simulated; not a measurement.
{"formula": "CuFe2Se4", "space_group": "Fd-3m", "property": "optical response and colour of a metal", "method": {"name": "r²SCAN", "program": "dft", "known_error": "In our tests on 21 metals, its reflectance near 633 nm missed the measured one by 4 percentage points in the median, but by 19 to 28 in copper, TiN and AuAl₂, and in an earlier test by 38 in VN."}, "notes": ["The spectrum is that of independent particles, without local fields or spin–orbit coupling. The free electrons' damping isn't calculated, but taken as 0.1 eV. The transitions between bands are smeared by 0.1 eV, and their lifetimes, which would smooth peaks and dips, are left out.", "A reflectance is a flat surface's at normal incidence, and the colour is that of its mirror reflection in daylight. They and ε are means over polarisations. The film is free-standing and has that mean ε, and the sunlight is AM1.5G. The sphere is far smaller than the wavelength, and a value for a range is a mean over photon energy. The dip is the lowest clear local minimum from 390 to 750 nm, and its place is only rough.", "These are the figures of the magnetic order that is given, and can change much with that order. The plasma energy and colour can be far off if the moments are false. Its magnetic order, with its orbitals, has less symmetry than the structure, and so adds to any difference between polarisations. Domains, or warmth, would average that part out.", "The lowest plasmon is taken as the first energy at which ε₁ rises through zero with an ε₂ under 2, or under 5 if that zero is sharp. The strongest peak of energy loss can lie far higher. Over 8 eV ε₁ often grazes zero, so the plasmon can be many eV wide, and another zero could have counted. Its energy hasn't been tested against measurement.", "The remaining notes are on the crystal's structure and ground state.", "Without a U, r²SCAN can turn an insulating sulfide or selenide with moments into a metal, as r²SCAN did GaV₄S₈ in our tests, though most such metals had no gap in HSE06 either.", "r²SCAN can give a metal moments that are too large, or that the real one lacks, and can choose the wrong order."], "caution": "The crystal's structure or ground state is in some doubt; see the notes after the results.", "structure": {"origin_choice": 2, "cell": {"a": 10.311}, "sites": [["Cu", "8a", 0.125, 0.125, 0.125], ["Fe", "16d", 0.5, 0.5, 0.5], ["Se", "32e", 0.2574, 0.2574, 0.2574]], "relaxed_in": "r²SCAN", "starting_structure": "a calculated one from the Alexandria database"}, "values": {"unscreened_plasma_energy_of_free_electrons_eV": 2.49, "lowest_plasmon_eV": 18.99, "interband_onset_eV": null, "reflectance_percent": {"450 nm": 40, "550 nm": 40, "633 nm": 39, "650 nm": 38}, "permittivity_at_633_nm": {"ε1": 2.4, "ε2": 11}, "dip_in_reflectance": {"wavelength_nm": 670, "reflectance_percent": 37}, "interband_ε2": {"0.5 eV": 64, "0.75 eV": 38, "1 eV": 22, "1.25 eV": 15, "1.5 eV": 9.4, "2 eV": 11, "3 eV": 8.6, "5 eV": 3.2}, "colour_CIELAB": {"L*": 70, "a*": 1, "b*": 1, "C*": 1}, "sunlight_absorbed_by_an_opaque_piece_percent": 49, "daylight_through_a_10_nm_film_percent": 40, "width_of_hyperbolic_range_eV": null, "absorption_of_a_small_sphere_in_water_um2_per_um3": {"400 to 700 nm": 22, "700 to 1350 nm": 11}, "mean_interband_ε2_from_800_to_2500_nm": 27}, "ground_state": {"method": "r²SCAN", "program": "dft", "energy_above_hull_meV_per_atom": 70, "magnetic_order": "antiferromagnetic", "kind_of_order_is_decided_in_this_method": false}, "notes_on_the_results": {"notes": ["The free electrons' plasma energy is 2.49 eV (2.6 at 45° from c, 2.6 at 45° from b and 2.3 along a). The mean ε₁ first rises through zero at 1.71 eV, but with an ε₂ of 8.2 that is too damped to count as a plasmon. The lowest zero that is sharp, or has little loss, is the plasmon at 18.99 eV.", "Up to 8 eV, the mean ε₂ of the transitions between bands has local peaks of 11 at 2.1 eV and 5.5 at 6.5 eV. It is already over 1 at 0.3 eV, the lowest energy that is looked at, so no onset is given. A clear window, in which it stays under 1 just above the plasmon, is looked for only where the plasmon lies under 5 eV.", "At 633 nm, depending on the polarisation, the reflectance runs from 38 to 40%, a contrast of 3 points by the unrounded values.", "Between 0.5 and 5 eV, a small sphere of it in water absorbs with its most prominent peak at 4.19 eV, where its cross-section for each volume is 71 μm² per μm³ and ε is −1.4 + 4.3i for the polarisation that absorbs most. The sphere's plasmon needs ε₁ near −3.5 and a small ε₂.", "From 3.12 eV to 3.87 eV, ε₁ is negative for one polarisation and positive for another, and that is the widest of several such stretches. But to count as hyperbolic it has to be larger in size than ε₂ in both, and no such range is 0.05 eV wide. Within that stretch it comes nearest at 3.68 eV, where ε is −1.3 + 6.0i at 45° from c and 2.1 + 7.1i along a.", "The order of its spins splits polarisations that the structure makes alike, so its contrast between polarisations and any hyperbolic range may owe something to that order, and aren't given as values.", "The remaining notes are on the crystal's structure and ground state.", "The magnetic order is undecided, since the lowest states are too close to rank with confidence.", "In its magnetic order, a distortion strains the crystal by up to 0.2%, which is averaged out in the structure that is given."]}, "run_times": {"this_property": ["r²SCAN single point with independent-particle optics (14 atoms, 7×7×7 k-mesh, 215 bands, k·p interpolation between the k-points, spin-polarised): 2.6 min on 16 vCPUs (Intel Xeon)."]}}